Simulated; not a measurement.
{"material": "amorphous Ge₂₃Sb₂₃Te₅₄", "family": "selector and phase-change alloys", "design": {"base": "Te", "second": "Sb", "second_percent": 23, "third": "Ge", "third_percent": 23, "fourth": null, "fourth_percent": 0}, "nominal_atomic_percent": {"Ge": 23.0, "Sb": 23.0, "Te": 54.0}, "method": "One cell of this glass, which learned potentials quenched from the melt and DFT then relaxed. One cell's values scatter about the glass's. The melts were cooled under a load, which was chosen to bring six trial glasses near their measured densities. So fast a quench leaves more disorder than a real glass has, and the composition may really crystallise or unmix. VASP then calculated the cells in r²SCAN+rVV10 at one k-point, without spin. A cell counts as relaxed if no force is over 0.15 eV/Å. A learned potential proposes how the ions follow a strain or a field, and directions in which it slides are pinned. That can leave one cell's modulus a fifth too high. The moduli are Voigt's averages, an upper bound. Neighbours are counted within 0.4 Å of the sum of their covalent radii but not across four-membered rings, and their means are over the atoms. The mean bond length averages each kind of bond's median. The formation energy is from the elements' crystals and molecules, whose runs had their own cutoff and k-meshes, with no correction. The electrons' responses are plain r²SCAN's. The spectrum is of independent electrons on a finer mesh, with the empty bands raised by HSE06's shift. Tauc's line is fitted where α is 100,000 to 400,000 per cm. The index is at 1550 nm, from that spectrum alone. The index leaves out the defects' absorption, below the Tauc gap or under 0.25 eV in r²SCAN. A nearly gapless cell's index can be a fifth from the others'.", "check_against_measurements": {"summary": "Against measurements on chalcogenide films and glasses, this method's mean error, and its root-mean-square error in a change, were: density 3% low and 4% (32 cases, and 1 with no value); Young's modulus 14% low and 20% (32 cases); index 7% high and 11% (18 cases); dielectric constant κ 4% high and 24% (8 cases, and 2 with no value); Tauc gap 22% low and 29% (27 cases). Over amorphous materials of all sorts, they were 1% high and 2% for 50 bond lengths, and 1% high and 13% for 53 coordination numbers. Between like materials the Tauc gap did no better than predicting no change. There were too few cases to judge dielectric constant κ. No formation energy or thermal conductivity was compared.", "properties": {"density": {"bar": "met", "least_change_taken_as_resolved": "10%"}, "Young's modulus": {"bar": "missed, with an error in a change of 20%, against a bar of 13% and 44% for predicting no change", "least_change_taken_as_resolved": "22%"}, "refractive index": {"bar": "missed, with an error in a change of 11%, against a bar of 3.5% and 22% for predicting no change", "least_change_taken_as_resolved": "13%"}, "mean bond length": {"bar": "missed, with an error in a change of 2.7% among films, against a bar of 2% and 22% for predicting no change", "least_change_taken_as_resolved": "4%"}, "mean coordination number": {"bar": "missed, with an error in a change of 13% (15% among films), against a bar of 10% and 69% for predicting no change", "least_change_taken_as_resolved": "17%"}}, "failed": {"Tauc gap, between like materials": "an error in a change of 29%, against a bar of 9% and 24% for predicting no change"}}, "atoms_in_the_cell": {"Ge": 24, "Sb": 24, "Te": 56}, "density_g_per_cm3": 5.594, "youngs_modulus_gpa": 21.253, "mean_coordination": 2.827, "mean_bond_length_angstrom": 2.809, "formation_energy_ev_per_atom": 0.046, "bulk_modulus_gpa": 17.527, "shear_modulus_gpa": 8.187, "failures": [], "structure_from_the_learned_potential": {"cubic_cell_side_angstrom": 14.987, "positions_angstrom": {"Ge": [[1.992, 14.541, 4.719], [2.156, 9.64, 8.956], [10.481, 0.25, 1.45], [4.936, 9.325, 11.246], [0.666, 10.8, 5.226], [6.735, 5.051, 0.753], [13.627, 8.156, 6.347], [6.64, 8.87, 13.078], [9.078, 1.337, 12.974], [13.953, 2.628, 10.045], [6.392, 10.434, 3.449], [9.389, 7.197, 2.332], [8.153, 11.34, 9.832], [4.428, 13.684, 2.604], [2.181, 7.453, 3.69], [2.524, 10.947, 1.45], [13.829, 0.455, 0.027], [13.528, 0.021, 7.222], [2.431, 6.743, 1.264], [3.561, 5.254, 7.007], [6.922, 4.688, 6.273], [2.286, 1.423, 8.286], [12.773, 14.619, 4.589], [13.522, 12.087, 12.661]], "Sb": [[4.995, 1.201, 8.004], [1.818, 14.245, 9.776], [13.122, 7.285, 3.865], [12.354, 11.683, 8.788], [1.646, 9.18, 12.894], [9.947, 12.365, 13.527], [8.468, 13.976, 4.811], [14.877, 4.433, 1.573], [12.187, 3.679, 11.986], [10.505, 1.872, 5.161], [6.371, 7.155, 8.946], [12.037, 3.902, 1.692], [5.114, 13.6, 9.421], [7.675, 4.528, 11.666], [4.611, 14.227, 13.017], [0.996, 5.427, 12.936], [3.052, 4.543, 14.779], [11.891, 9.585, 0.548], [11.404, 4.573, 4.415], [4.473, 12.354, 6.825], [1.221, 14.215, 0.652], [9.906, 1.618, 9.299], [14.424, 6.8, 9.941], [7.489, 8.093, 5.228]], "Te": [[5.986, 10.159, 8.931], [4.81, 7.658, 6.433], [1.412, 3.564, 9.563], [14.899, 6.966, 0.132], [8.235, 2.288, 6.795], [5.618, 4.324, 8.731], [10.998, 13.74, 7.477], [11.061, 6.751, 0.371], [7.368, 11.496, 12.321], [2.054, 1.496, 2.281], [12.434, 2.469, 7.746], [8.746, 4.986, 3.552], [10.426, 8.911, 3.95], [12.273, 6.903, 8.123], [7.044, 12.945, 2.574], [3.331, 7.458, 10.246], [10.005, 4.381, 9.881], [14.617, 3.029, 13.563], [3.192, 11.235, 11.692], [4.421, 3.774, 4.839], [0.12, 9.242, 2.962], [7.146, 7.713, 1.144], [12.94, 10.698, 6.115], [7.517, 10.918, 5.894], [1.994, 0.18, 13.042], [7.881, 13.659, 8.692], [3.73, 10.844, 3.951], [5.234, 5.852, 2.998], [5.46, 1.746, 14.1], [14.108, 14.931, 10.21], [1.624, 12.862, 7.218], [13.507, 1.454, 2.577], [14.825, 13.12, 3.598], [8.776, 6.79, 7.384], [9.321, 10.73, 0.755], [0.448, 5.362, 4.262], [1.217, 8.155, 6.785], [5.251, 5.738, 13.491], [10.843, 13.153, 3.304], [0.18, 10.983, 14.455], [9.355, 3.8, 13.911], [5.092, 14.818, 5.499], [14.797, 9.595, 10.344], [3.663, 8.8, 0.162], [8.361, 14.561, 14.799], [7.204, 1.49, 11.175], [10.212, 9.871, 9.173], [11.751, 9.971, 12.713], [8.541, 1.406, 3.115], [11.26, 0.507, 11.833], [0.961, 1.704, 6.048], [12.54, 6.552, 12.024], [12.49, 13.079, 0.086], [4.679, 12.33, 0.187], [4.856, 1.4, 1.823], [8.31, 7.484, 11.469]]}}, "structure_relaxed_by_dft": {"cubic_cell_side_angstrom": 15.192, "positions_angstrom": {"Ge": [[1.89, 14.813, 4.348], [2.264, 9.75, 8.999], [10.668, 0.301, 1.629], [5.128, 9.479, 11.308], [0.593, 11.275, 4.893], [6.959, 4.843, 0.556], [13.789, 8.315, 6.343], [6.81, 8.931, 13.171], [9.268, 1.392, 13.325], [14.1, 2.522, 10.164], [6.237, 10.468, 3.237], [9.65, 7.144, 2.354], [8.245, 11.625, 10.073], [4.274, 13.697, 2.67], [2.296, 7.73, 3.756], [2.324, 11.051, 1.676], [13.985, 0.553, 15.006], [13.816, 15.108, 7.121], [2.634, 7.069, 1.247], [3.717, 5.275, 7.369], [6.937, 4.358, 6.513], [2.011, 1.377, 8.134], [11.812, 14.957, 5.482], [13.562, 12.292, 12.86]], "Sb": [[4.739, 1.325, 7.722], [1.644, 14.458, 9.766], [13.159, 7.368, 3.858], [12.593, 11.984, 8.605], [1.801, 9.518, 12.975], [10.074, 12.529, 13.814], [8.327, 13.906, 4.711], [0.171, 4.611, 1.541], [12.549, 3.715, 12.131], [10.292, 2.049, 5.399], [6.653, 7.246, 9.102], [12.593, 3.907, 1.687], [4.903, 14.157, 9.714], [8.108, 4.651, 11.835], [4.973, 14.784, 13.372], [1.199, 5.557, 13.124], [3.247, 4.787, 15.065], [12.099, 9.695, 0.624], [12.129, 4.718, 4.417], [4.181, 12.436, 7.421], [1.298, 14.548, 0.259], [9.915, 1.483, 9.639], [14.764, 7.034, 9.85], [7.5, 8.018, 5.291]], "Te": [[6.295, 10.219, 9.003], [4.912, 7.68, 6.615], [1.248, 3.518, 9.46], [0.092, 7.125, 0.089], [8.059, 1.866, 7.146], [5.771, 4.313, 9.013], [10.583, 13.587, 7.4], [11.151, 7.008, 0.229], [7.441, 11.63, 12.59], [1.865, 1.559, 2.251], [12.512, 2.208, 8.011], [9.407, 4.916, 3.629], [10.548, 8.916, 4.006], [12.427, 7.393, 8.366], [6.931, 13.025, 2.399], [3.436, 7.63, 10.477], [10.253, 4.321, 9.927], [14.964, 3.174, 13.705], [3.412, 11.445, 11.681], [4.465, 3.568, 5.375], [0.368, 9.447, 2.794], [7.244, 7.516, 1.29], [13.093, 10.863, 5.971], [7.421, 10.858, 5.653], [2.362, 0.546, 13.06], [7.618, 13.883, 8.87], [3.716, 10.96, 4.086], [5.615, 5.798, 2.877], [5.742, 1.921, 14.946], [14.331, 15.129, 10.79], [1.312, 12.821, 7.416], [13.667, 1.365, 2.467], [15.115, 13.311, 3.258], [8.949, 7.01, 7.45], [9.551, 10.923, 0.923], [0.535, 5.586, 4.198], [1.135, 8.069, 6.949], [5.431, 5.782, 13.602], [10.937, 13.383, 3.432], [0.424, 11.539, 14.423], [9.657, 3.866, 14.21], [5.088, 14.538, 5.681], [15.107, 9.802, 10.43], [3.762, 9.184, 0.155], [8.538, 14.764, 15.092], [7.404, 1.617, 11.525], [10.459, 10.258, 9.436], [11.96, 10.066, 13.023], [8.544, 1.275, 3.313], [11.325, 0.442, 12.098], [0.516, 1.521, 5.928], [13.023, 6.526, 12.092], [12.661, 13.322, 0.091], [4.554, 12.707, 0.033], [4.775, 1.33, 2.249], [8.637, 7.644, 11.543]]}}, "run_times": ["melt and quench on a learned NEP in LAMMPS, and an anneal on PET-MAD-S 1.6, 6 runs (96 to 104 atoms): 1,016 to 1,507 s each on 4 vCPUs (AMD EPYC).", "r²SCAN+rVV10 relaxation in VASP, 6 runs (96 to 104 atoms): 770 to 2,174 s each on 16 vCPUs (AMD EPYC, Intel Xeon).", "r²SCAN response to a field in VASP, 3 runs (96 to 104 atoms): 3,242 to 3,846 s each on 16 vCPUs (AMD EPYC, Intel Xeon).", "r²SCAN+rVV10 force constants in VASP, 3 runs (96 to 104 atoms): 461 to 1,233 s each on 16 vCPUs (AMD EPYC).", "r²SCAN+rVV10 elastic constants in VASP, 6 runs (96 to 104 atoms): 755 to 1,871 s each on 16 vCPUs (AMD EPYC, Intel Xeon).", "HSE06 levels in VASP, 4 runs (96 to 104 atoms): 124 to 235 s each on 16 vCPUs (AMD EPYC, Intel Xeon).", "r²SCAN optical spectrum in VASP, 4 runs (96 to 104 atoms): 551 to 1,123 s each on 16 vCPUs (AMD EPYC).", "r²SCAN response to a field in VASP, with no result: 47 s on 16 vCPUs (Intel Xeon)."]}